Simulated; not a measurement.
{"formula": "Tl3AsSe3", "space_group": "R3m", "property": "relaxed structure and ground state", "method": {"name": "AM05", "program": "VASP 6.6.1", "in_general": "The crystal is relaxed with density functional theory in VASP, a plane-wave PAW code, using AM05, a GGA functional, with spin. DFT starts from a learned potential's guess (PET-MAD or PET-OMat) where that lies near the starting structure, and from the starting structure too where the guess goes far. A few collinear magnetic orders are tried wherever a moment survives, and the relaxation keeps the starting symmetry unless such an order lowers it. All this is at 0 K, for perfectly ordered crystals, without zero-point energy, spin–orbit coupling, a Hubbard U or long-range dispersion forces. VASP gives the energies, forces and stresses, and our own optimiser moves the atoms and the cell, with the stress corrected for the finite cutoff.", "caveats": ["Spin–orbit coupling, which is left out, may narrow or close this gap. In our tests on 202 insulators with thallium, pooled over methods from PBE and r²SCAN to hybrids and G₀W₀, it took 0.15 eV off the gap in the median, and up to 1.0."]}, "structure": {"cell": {"a": 9.945, "c": 7.117}, "sites": [["Tl", "9b", 0.1313, 0.8687, 0], ["As", "3a", 0, 0, 0.5885], ["Se", "9b", 0.1257, 0.8743, 0.4407]], "relaxed_in": "AM05", "starting_structure": "a calculated one from the Materials Project", "before_relaxation": {"space_group": "R3m", "cell": {"a": 10.11, "c": 7.133}, "sites": [["Tl", "9b", 0.1321, 0.8679, 0], ["As", "3a", 0, 0, 0.5914], ["Se", "9b", 0.1235, 0.8765, 0.4455]]}}, "values": {"volume_Å3_per_atom": 29.03, "density_g_per_cm3": 7.56, "formation_energy_eV_per_atom": -0.278, "band_gap_eV": 0.58, "least_direct_gap_eV": 0.58, "magnetic_order": "none"}, "notes_on_the_results": {"notes": ["Relaxed Tl₃AsSe₃: space group R3m, 7 atoms in the primitive cell, 29.03 Å³ per atom, 7.56 g/cm³", "Neighbours: Tl has 5 Se (3 at 3.14 and 2 at 3.52 Å) [1 more Se at 3.98 Å]. As has 3 Se at 2.41 Å [AsSe₃ trigonal pyramid]. Se has 1 As at 2.41 Å and 5 Tl (3 at 3.14 and 2 at 3.52 Å). The shortest Tl–As distance is 3.70 Å and Tl–Tl 3.87 Å.", "Formation energy: −0.278 eV per atom, from hcp Tl (space group P6_3/mmc), grey As (space group R-3m) and trigonal Se (space group P3_121).", "Magnetism: no moments survive from a start with parallel spins.", "Band gap (AM05): 0.58 eV, direct, at the zone-boundary point k = (0, 1, 0.5). Spin–orbit coupling, which is left out, may narrow or close this gap. In our tests on 202 insulators with thallium, pooled over methods from PBE and r²SCAN to hybrids and G₀W₀, it took 0.15 eV off the gap in the median, and up to 1.0. Here k is in the reciprocal axes of the conventional cell."]}, "run_times": {"this_calculation": ["VASP, AM05 single point (7 atoms, 3×3×3 k-mesh, spin-polarised, light settings): 29 s on 16 vCPUs (AMD EPYC).", "The learned potential PET-OMat, finite-difference Hessian to precondition DFT's relaxation, 2 runs (7 atoms): 10 to 11 s each on 4 vCPUs (AMD EPYC).", "VASP, AM05 relaxation, 2 runs (7 atoms, 5 steps): 75 s (3×3×3 k-mesh) and 2.4 min (5×5×5 k-mesh) on 16 vCPUs (AMD EPYC).", "VASP, AM05 single point with band energies (7 atoms, 5×5×5 k-mesh, bands at 121 k-points): 91 s on 16 vCPUs (AMD EPYC).", "Together these used 92 vCPU-minutes."]}}